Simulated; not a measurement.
{"formula": "ZnFeO(PO4)", "space_group": "Cc", "property": "refractive index and optical absorption", "method": {"name": "r²SCAN+U by independent particles, moved to HSE06's gap, without excitons, local fields, phonons or spin–orbit coupling", "program": "dft", "known_error": "We have no test on magnets, and in our tests on 54 other crystals with direct gaps over 1.2 eV, it missed the refractive index measured below the gap by 3% on average."}, "notes": ["In a magnet one shift for all transitions is crude, and those within an ion's own shell, which colour many such crystals, are missing.", "The onsets share the error of HSE06's gap. In our tests on 44 magnetic insulators of 3d metals, HSE06 missed the measured gap, mostly an edge of absorption, by 0.7 eV on average, and was usually too wide.", "The remaining notes are on the crystal's structure and ground state.", "In our tests on oxides, the gap in r²SCAN with a U missed measured ones by 0.5 eV on average, and was about as often too wide as too narrow.", "r²SCAN+U can choose the wrong magnetic order, or give one to a crystal that really has none."], "structure": {"cell": {"a": 7.364, "b": 8.032, "c": 7.07, "beta": 117.69}, "sites": [["Zn", "4a", 0, 0.188, 0], ["Fe", "4a", 0.002, 0.495, 0.2713], ["P", "4a", 0.0026, 0.1402, 0.5211], ["O", "4a", 0.0026, 0.4178, 0.02], ["O", "4a", 0.0229, 0.2494, 0.355], ["O", "4a", 0.1828, 0.0135, 0.6232], ["O", "4a", 0.3208, 0.4847, 0.9152], ["O", "4a", 0.4831, 0.2532, 0.1913]], "relaxed_in": "r²SCAN+U (U = 2.5 eV on Fe)", "starting_structure": "a calculated one from the Materials Project"}, "values": {"refractive_index_at_long_wavelengths": 1.85, "electronic_permittivity": 3.42, "refractive_index_at_589_nm": 1.9, "refractive_index_at_589_nm_by_polarisation": {"perpendicular to the bc plane": 1.8, "along b": 1.89, "along c": 2.01}, "birefringence_at_long_wavelengths": 0.171, "birefringence_at_589_nm": 0.207, "abbe_number": 21, "onset_of_direct_absorption_at_1_per_μm_eV": 3.79, "onset_above_band_gap_eV": 0.19, "onset_of_direct_absorption_at_10_per_μm_eV": 3.91, "direct_absorption_at_589_nm_per_μm": 0, "efficiency_of_an_ideal_solar_cell_0.5_μm_thick_by_direct_absorption_percent": 0.5}, "ground_state": {"method": "r²SCAN+U", "program": "dft", "energy_above_hull_meV_per_atom": 38, "magnetic_order": "antiferromagnetic"}, "notes_on_the_results": {"notes": ["Every transition is moved up by 1.09 eV, which makes the least direct gap 3.62 eV, as in HSE06. That is also its band gap, to within 0.02 eV.", "The transition across r²SCAN+U's least direct gap is forbidden or nearly so: its Kane energy 2|p|²/m is under 0.01 eV. The first transition at that point whose mean Kane energy is 1 eV or more lies 1.66 eV higher.", "Some polarisation reaches 1 per μm at 3.67 eV, and at 3.95 eV all of them do, a spread of 0.28 eV. The first polarisation lies at 18° from a and the last along b, 90° apart.", "Up to 11 eV, the mean ε₂, smoothed by 0.1 eV, has peaks of 2.4 at 4.4 eV, 2.0 at 4.9 eV, 2.2 at 5.3 eV and 1.8 at 7.1 eV.", "The remaining notes are on the crystal's structure and ground state.", "The crystal's relaxation began in space group P1 with 16 atoms in the primitive cell, and ended within 0.03 Å of the higher symmetry of space group Cc."]}, "run_times": {"this_property": ["HSE06 single point with band energies (32 atoms, 3×3×3 k-mesh, bands at 8 k-points, spin-polarised): 3.2 min on 16 vCPUs (AMD EPYC).", "r²SCAN+U single point with independent-particle optics (32 atoms, 120 k-points, 60-point k-mesh for the optics, 231 bands, k·p interpolation between the k-points, spin-polarised): 3.3 min on 16 vCPUs (AMD EPYC).", "r²SCAN+U single point with independent-particle optics (32 atoms, 120 k-points, 1 k-point for the optics, 68 empty bands, spin-polarised): 70 s on 16 vCPUs (AMD EPYC).", "Together these used 2.1 vCPU-hours."]}}